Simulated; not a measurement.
{"formula": "In7Sb", "space_group": "Fm-3m", "property": "electric field gradients and quadrupole couplings", "method": {"name": "r²SCAN", "program": "dft", "known_error": "In our tests on 74 crystals, 83 quadrupole couplings of various elements lay typically 10% from the measured ones, and within 25% four times in five, though small ones can be far off."}, "notes": ["The gradients are for atoms at rest. Vzz is the tensor's principal value of largest size. A coupling is the size of eQVzz/h, for the isotope's tabulated quadrupole moment Q (Stone, IAEA, INDC(NDS)-0833, 2021). A site's number counts its element's sites in the structure's order.", "Spin–orbit coupling is left out, which can move the gradients at and beside In and Sb. In our tests it moved some heavy elements' by next to nothing, and Bi's in Bi₂Se₃ by over half."], "caution": "Some of these results are doubtful; see the notes after them.", "structure": {"cell": {"a": 9.496}, "sites": [["In", "4a", 0, 0, 0], ["In", "24d", 0, 0.25, 0.25], ["Sb", "4b", 0.5, 0.5, 0.5]], "relaxed_in": "r²SCAN", "starting_structure": "a calculated one from the Alexandria database"}, "values": {"sites": {"In1": {"Vzz_1e21_V_per_m2": 0.0}, "In2": {"Vzz_1e21_V_per_m2": 2.28, "asymmetry": 0.4, "Vzz_axis": "along ⟨110⟩ (towards a neighbouring Sb)", "isotope": "115In", "quadrupole_coupling_size_MHz": 42.6, "highest_NQR_line_MHz": 7.01}, "Sb": {"Vzz_1e21_V_per_m2": 0.0}}}, "ground_state": {"method": "r²SCAN", "program": "dft", "energy_above_hull_meV_per_atom": 96, "magnetic_order": "none"}, "notes_on_the_results": {"notes": ["At In2, a coarser mesh of k-points changes the gradient by 6%.", "By Löwdin's projections, In2's p orbital along the axis of Vzz holds 0.53 electrons, and the two across it 0.56 each on average. These counts move charge from anions to cations, so they compare only between sites with like neighbours, and to about 0.03 electron. In our tests an imbalance of under 0.2 electron followed the gradient poorly."]}, "run_times": {"this_property": ["r²SCAN single point with electric field gradients, 2 runs (8 atoms): 11 s (1,024 k-points) and 16 s (12×12×12 k-mesh) on 4 vCPUs (AMD EPYC).", "r²SCAN single point (8 atoms, 432 k-points): 9 s on 4 vCPUs (AMD EPYC).", "Together these used 2.4 vCPU-minutes."]}}